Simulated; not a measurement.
{"formula": "CoPt5", "space_group": "Amm2", "property": "magnetic ground state among collinear orders", "method": {"name": "r²SCAN", "program": "dft", "known_error": "On metals of V to Ni other than oxides and halides in our tests, it told rightly whether a magnet has a net moment or is an antiferromagnet in 82 of 96, made strong magnets' net moments 14% too large on average, and gave moments to 13 of 22 that have no magnetic order. Its competing phases and elements may have used any of our builds. Put on one zero, their energies agreed within 0.13 meV per atom in nine of ten, but about one magnetic run in fifty ended in another state."}, "notes": ["The moments are spins alone, and a site's is that within a sphere whose radius is about 0.4 of its atom's shortest bond.", "A label such as Pt1 counts that element's sites, in the structure's order.", "The values with spin–orbit coupling rest on a further run, with no atom moved and the spins started along c. All the others leave it out.", "r²SCAN puts the magnetic metals Cr, Fe and Co too low in energy beside many of their compounds, so one that has been made can seem unstable, most of all where that element is among its competing phases.", "Plain r²SCAN's moments in the antiferromagnetic metals that we tested were about right where the measured ones are large, but 1 to 2 μB too high where those are about 2 μB or less. Plain r²SCAN also gives moments, small or large, to many metals that have no magnetic order."], "caution": "Some of these results are doubtful; see the notes after them.", "values": {"magnetic_order": "antiferromagnetic", "kind_of_order_is_decided_in_this_method": true, "net_moment_μB_per_formula_unit": 0.0, "site_moments_μB": {"Co": [2.31, -2.31], "Pt1": [0.22, -0.22], "Pt2": [0.15, -0.15], "Pt3": [0.08, -0.08], "Pt4": [0.23, -0.23], "Pt5": [0.08, -0.08]}, "with_spin_orbit": {"sizes_of_spin_moments_μB": {"Co": 2.29, "Pt": {"from": 0.07, "to": 0.21}}}, "without_it_on_the_same_k_points": {"sizes_of_spin_moments_μB": {"Co": 2.3, "Pt": {"from": 0.09, "to": 0.24}}}, "list_of_orders": [{"order": "the ground state's order (spins opposed in none of the Co–Co pairs at 2.73 Å, none at 4.61 Å and all at 7.23 Å)", "energy_meV_per_magnetic_atom": -11.9}, {"order": "parallel spins", "energy_meV_per_magnetic_atom": 0}, {"order": "spins opposed in none of the Co–Co pairs at 2.73 Å, all at 4.61 Å and all at 7.23 Å", "energy_meV_per_magnetic_atom": 6.0}, {"order": "spins opposed in half of the Co–Co pairs at 2.73 Å, none at 4.61 Å and 1/4 at 7.23 Å", "energy_meV_per_magnetic_atom": 22}, {"order": "spins opposed in all of the Co–Co pairs at 2.73 Å, none at 4.61 Å and half at 7.23 Å", "energy_meV_per_magnetic_atom": 48}]}, "structure": {"cell": {"a": 4.639, "b": 2.727, "c": 14.183}, "sites": [["Co", "2a", 0, 0, 0], ["Pt", "2a", 0, 0, 0.3386], ["Pt", "2a", 0, 0, 0.6567], ["Pt", "2b", 0.5, 0, 0.1311], ["Pt", "2b", 0.5, 0, 0.4642], ["Pt", "2b", 0.5, 0, 0.7994]], "relaxed_in": "r²SCAN", "starting_structure": "a calculated one from the Alexandria database"}, "ground_state": {"method": "r²SCAN", "program": "dft", "energy_above_hull_meV_per_atom": 74}, "notes_on_the_results": {"notes": ["By their coarse meshes of k-points, the list's energies can be several meV off.", "Another structure of this formula, one from Alexandria in space group P4/mmm, lies 41 meV per atom below the crystal.", "Spins are parallel out to 7.16 Å, and opposed in all of the Co–Co pairs at 7.22 Å and in 2/3 at 8.19 Å. The spins form alternating (001) layers, 7.1 Å apart.", "This is the lowest state found from ten collinear starts. The list's distances and energies, per Co, are from rougher runs with fewer k-points, on the structure relaxed from parallel spins. With the two compared states relaxed and with the full k-points, this state lies 15.5 meV per Co below parallel spins. The list leaves out further states, from +27 up."]}}